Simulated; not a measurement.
{"property": "binding of a point defect to a dislocation", "host": "SiC", "host_structure": "zinc-blende", "dislocation": "30° Shockley partial", "burgers_vector": "1/6⟨112⟩, 1.78 Å long", "line": "⟨110⟩", "glide_plane": "{111}", "core": "Si core", "form": "glide set, with its core atoms paired along the line", "defect": "As in place of Si", "series": ["Substitutes for Si, and its vacancy, at the 30° Shockley partial (Si core) in 3C-SiC, by defect", "As in place of Si at the dislocations of 3C-SiC, by dislocation"], "definition": "The defect's energy in the perfect crystal less that at its best place found at the core, each over the same cell without it, so that a positive value means attraction. The defect is defined by the atoms added and removed, and may take any shape. The main value has the Fermi level at the middle of each method's own gap, and on each side the charge that HSE06 makes stable there, among those found. The cores' own bands keep their filling.", "cell": "A periodic cell of 576 atoms, 12.3 Å long along the line, has two straight dislocations of opposite sign, joined by a ribbon of intrinsic stacking fault. Each lies 15 Å from the nearest other, and the cell was strained to cancel its mean stress, except along the line. The two cores are chemically unlike. One dislocation takes the defect.", "method": "Plane-wave PAW DFT in our DFT code, at 0 K, with no vibrations or spin–orbit coupling. Every run has a cutoff of 330 eV (the middle of its fade, and below the program's default for many elements) and Gaussian smearing of 0.01 eV. r²SCAN relaxed the structures, at its own lattice. The values in HSE06 and a dielectric-dependent r²SCAN hybrid (15.3% exact exchange, which is 1/ε∞ in r²SCAN) are single points on those. Each supercell's energy follows our DFT code's search for lower electronic states, magnetic ones included. The reference is a perfect supercell of 576 atoms with the same length along the line. Forces are under 0.02 eV/Å, at the k-point (¼, ¼, ¼). Charged cells have Kumagai and Oba's correction, with r²SCAN's static permittivity (a mean of 9.8), and the two cells are aligned by the potential at the atoms farthest from the cores. A charge counts only where our own test finds its carriers bound to the defect, and not spread through the cell or along a core. A carrier that only a hybrid's own relaxation would trap is missed.", "search": "At the core the learned potential PET-MAD made 62 relaxations, from unlike sites and from random leaps. At each charge of the main search another learned potential relaxed 42 starts. DFT relaxed 9 structures: the lowest of those and some sites picked for their strain or bonding, and at other charges its own lowest and some with a bond opened. The perfect crystal was searched likewise, with 3 in DFT.", "known_errors": "This kind of calculation missed its small check against measurements. In Si, r²SCAN binds neutral O 44% and neutral B 90% more strongly than measured, and neutral Au 53% more weakly, though measurements average over sites. A weaker check of sites, mostly against images of nitride alloys, passed with 9 of 10: in eight cases in GaN, AlN and diamond (four from one experiment) r²SCAN puts the solute on the observed side of the core, as its size alone would, and in GaN it picks the dislocation that gathers more Al, but not the one that gathers more Mg. Binding energies in other hosts, and the charge levels, are unchecked. In 15 repeats, a cell with 1.8 times the atoms changed r²SCAN's binding by 0.025 eV (3%) on average, and by up to 0.08 eV (20%) for a charged dopant in GaAs. In 5, a longer line changed it by 0.016 eV (1%) on average. In 29 random cases, two searches from different seeds, one twice as wide and neither with exchanges of atoms, gave main values within 0.05 eV in 25. For a vacancy and an interstitial in SiC they differed by 0.6 and 0.7 eV (19 and 66%). In 6 cases the energy at some charge differed by over 0.1 eV, so the other charges and the levels are less sure. On 67 bindings in 14 semiconductors, r²SCAN in VASP differed by 0.024 eV (2%) on average, and at most by 0.18 eV (43%), for Cu in InP. That leaves out five in which VASP ended in another spin state, and those in which it gave no value. In 58 tests of r²SCAN, PBEsol and RPBE on small cells, these settings gave forces within 0.5% of those at 600 eV with the default cores.", "charge": {"at_the_core": 1, "in_the_perfect_crystal": 1}, "binding_energy_eV": {"r²SCAN": 0.78, "HSE06": 0.74, "dielectric-dependent r²SCAN hybrid": 0.79}, "agreement": "All find attraction. They span 0.05 eV, or 6% of their mean size.", "by_charge": {"+1": {"r²SCAN at the core": "3 C + 1 Si at 1.90–2.42 Å, 0.0 μB", "r²SCAN in the perfect crystal": "4 C at 1.93 Å, 0.0 μB", "binding_eV": {"r²SCAN": 0.78, "HSE06": 0.74}}, "0": {"r²SCAN at the core": "leaves electrons in a band", "r²SCAN in the perfect crystal": "leaves electrons in a band"}, "−1": {"r²SCAN at the core": "leaves electrons in a band", "r²SCAN in the perfect crystal": "leaves electrons in a band"}}, "charge_levels": {"about": "Transitions between the charges that count, in eV above the perfect crystal's valence edge, so with no shallow, hydrogen-like ones. HSE06 has only the charges that r²SCAN makes stable, or nearly so, in or near its gap, at the core or in the crystal. The core's are given only within the window in which the clean core stays neutral, as judged by the clean array's bands and by opening a bond to trap two carriers.", "r²SCAN": {"crystal's_gap": 1.72, "in_the_perfect_crystal": "none found", "window": [0.49, 1.72], "at_the_core": "none found", "binding_eV_with_the_Fermi_level_at_the_window's_ends": [0.78, 0.78]}, "HSE06": {"crystal's_gap": 2.23, "in_the_perfect_crystal": "none found", "window": [0.77, 2.23], "at_the_core": "none found", "binding_eV_with_the_Fermi_level_at_the_window's_ends": [0.74, 0.74]}}, "by_place": {"about": "r²SCAN's binding at each unlike place that it relaxed, with the charge +1 there and in the perfect crystal.", "columns": ["x from the core's middle (Å)", "y", "the clean site's volume (% over the crystal's)", "nearest atoms", "binding (eV)"], "rows": [[0.1, 0.6, 11.1, "3 C + 1 Si at 1.90–2.42 Å", 0.78], [0.1, 0.6, 11.9, "3 C + 1 Si at 1.89–2.42 Å", 0.76], [-1.3, -2.1, 4.2, "4 C at 1.90–2.03 Å", 0.06], [-7.9, 7.9, 0.1, "4 C at 1.92–1.93 Å", -0.01, "between the dislocations"], [-0.8, 3.0, -4.6, "4 C at 1.89–1.93 Å", -0.04]]}, "structures_in_r²SCAN": {"about": "Of the main states. Atoms are given in Å from the guest, with z along the line, and at the core y normal to {111}. The crystal's nearest neighbours are 1.89 Å apart. A Löwdin charge depends on its basis, and suits only a comparison of the two places.", "clean_core": {"period_ang": 6.16, "in_6.16_ang_of_line": {"rings_of_3_4_5_or_7_atoms": {"5": 3}, "atoms_without_their_four_usual_neighbours": {"Si bonded to 3 C and 1 Si": 2}}, "shortest_and_longest_bonds_ang": {"Si–C": [1.84, 2.0], "Si–Si": [2.37, 2.37]}, "least_and_greatest_bond_angle_deg": [91, 124]}, "at_the_core": {"ang_from_the_core's_middle": 0.6, "side": "the extra half-plane's (compressed)", "clean_site's_Voronoi_volume_percent_over_the_crystal's": 11.1, "clean_site's_neighbours": {"C": 3, "Si": 1}, "electron's_potential_energy_at_the_clean_site_over_the_far_atoms'_eV": 0.42, "nearest_atoms": "3 C + 1 Si at 1.90–2.42 Å", "ang_off_its_site": 0.03, "host_atoms_that_moved_over_0.3_bonds": 0, "Lowdin_charge_e": 0.83, "moment_added_to_the_cell_muB": 0.0, "charge_correction_eV": 0.09, "atoms": ["As 0.00 0.00 0.00", "C 1.69 -0.85 0.12", "C 0.01 1.86 0.41", "C -1.62 -0.81 0.66", "Si -0.05 0.01 -2.42", "Si -2.59 -0.18 -0.90", "Si -0.90 2.46 -1.12", "Si 2.56 -0.19 -1.44", "Si 1.79 2.40 0.30", "Si 2.50 -0.18 1.70", "C -1.68 -0.82 -2.42", "Si 1.42 -2.74 -0.20", "Si -1.41 -2.69 0.96", "C -0.02 1.82 -2.66", "Si -0.88 2.40 1.99", "C -2.61 1.71 -0.98", "C -0.43 -3.27 -0.51", "Si -2.53 -0.17 2.20", "C 2.61 1.71 -1.28"]}, "in_the_perfect_crystal": {"nearest_atoms": "4 C at 1.93 Å", "ang_off_its_site": 0.0, "host_atoms_that_moved_over_0.3_bonds": 0, "Lowdin_charge_e": 1.17, "moment_added_to_the_cell_muB": 0.0, "charge_correction_eV": 0.09, "atoms": ["As 0.00 0.00 0.00", "C -1.82 -0.64 0.00", "C 0.91 -0.64 1.57", "C 0.91 -0.64 -1.57", "C 0.00 1.93 0.00", "Si -0.01 0.01 3.11", "Si -0.01 0.01 -3.11", "Si -2.69 0.01 1.56", "Si 2.70 0.01 -1.55", "Si -2.69 0.01 -1.56", "Si -0.90 2.53 -1.56", "Si 0.89 -2.55 1.55", "Si 2.70 0.01 1.55", "Si -0.90 2.53 1.56", "Si 0.89 -2.55 -1.55", "Si -1.79 -2.55 0.00", "Si 1.81 2.53 0.00"]}}, "run_times": ["r²SCAN relaxation of the host alone in the dipole's cell, with a search for lower electronic states, in our DFT code (576 atoms): 290 s on 16 vCPUs (AMD EPYC).", "a search of a defect's sites and shapes, with the learned potential PET-MAD, 2 runs (576 atoms): 193 to 260 s each on 16 vCPUs (AMD EPYC).", "r²SCAN relaxation of the defect in the dipole's cell, with a search for lower electronic states, in our DFT code, 9 runs (576 atoms): 19 to 34 s each on one H100.", "relaxations with a learned potential, and not DFT, 6 runs (576 atoms): 3 to 8 s each on one shared H100.", "HSE06 single point of the defect in the dipole's cell, with a search for lower electronic states, in our DFT code (576 atoms): 35 s on one H100.", "HSE06 single point of the host alone in the dipole's cell, with a search for lower electronic states, in our DFT code (576 atoms): 27 s on one H200.", "r²SCAN relaxation of carriers that the clean core traps, in the dipole's cell, with a search for lower electronic states, in our DFT code, 2 runs (576 atoms): 298 to 303 s each on 16 vCPUs (AMD EPYC).", "HSE06 single point of carriers that the clean core traps, in the dipole's cell, with a search for lower electronic states, in our DFT code (576 atoms): 28 s on one H200.", "dielectric-dependent r²SCAN hybrid single point of the defect in the dipole's cell, with a search for lower electronic states, in our DFT code (576 atoms): 42 s on one H100.", "dielectric-dependent r²SCAN hybrid single point of the host alone in the dipole's cell, with a search for lower electronic states, in our DFT code (576 atoms): 38 s on one H200.", "r²SCAN relaxation of the host alone in the perfect supercell, with a search for lower electronic states, in our DFT code (576 atoms): 245 s on 16 vCPUs (AMD EPYC).", "r²SCAN relaxation of the defect in the perfect supercell, with a search for lower electronic states, in our DFT code, 3 runs (576 atoms): 19 to 37 s each on one H100.", "HSE06 single point of the defect in the perfect supercell, with a search for lower electronic states, in our DFT code (576 atoms): 34 s on one H100.", "HSE06 single point of the host alone in the perfect supercell, with a search for lower electronic states, in our DFT code (576 atoms): 29 s on one H200.", "dielectric-dependent r²SCAN hybrid single point of the defect in the perfect supercell, with a search for lower electronic states, in our DFT code (576 atoms): 42 s on one H100.", "dielectric-dependent r²SCAN hybrid single point of the host alone in the perfect supercell, with a search for lower electronic states, in our DFT code (576 atoms): 36 s on one H200."]}